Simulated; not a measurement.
{"formula": "Sr2ZnSnO5", "space_group": "Cmc2_1", "property": "Pockels effect", "method": {"name": "r²SCAN perturbation theory for χ⁽²⁾, the Raman tensors, the Born charges and the vibrations at Γ, in a clamped cell at 0 K and at low optical frequency", "program": "The DFT code, with our own scripts for combining those by Veithen, Gonze and Ghosez's formula", "known_error": "In our tests on ten bulk crystals with gaps over 1.5 eV in r²SCAN, a main entry was typically 16% from the measured one and 0.6 to 1.3 times it, but three or four times off against films of AlN and GaN, and other entries were rougher."}, "notes": ["r is in Voigt's notation, with x, y and z along a, b and c. Symmetry gives the entries that aren't listed, and all change sign in the inverted crystal.", "Each largest value is over all polarisations of the light and directions of the field. The field's sense, which isn't given, is the one that makes r positive, and its parts' signs follow that.", "A field E changes the refractive index n by −n³rE/2.", "r²SCAN can make the gap of an oxide of Zn far too narrow and the electrons' response too large, as in our tests it made ZnO's d₃₃ three times what Zu et al. (arXiv:2304.14532) measured.", "Where a cation has a lone pair, as Pb, Bi and Sn can, r²SCAN can greatly overstate the polar distortion, as it did in PbTiO₃ and Sn₂P₂S₆.", "The values leave out spin–orbit coupling.", "The remaining notes are on the crystal's structure and ground state.", "The gap of an oxide of Zn, Cd, In or tetravalent Sn in r²SCAN is often half the real one."], "values": {"largest_r_pm_per_V": 3.4, "largest_n3r_pm_per_V": 26.8, "largest_n3r_over_the_permittivity_along_the_field_pm_per_V": 1.94, "of_the_largest_r": {"light_polarised": "along b", "field": "along c", "electrons_part_pm_per_V": -0.18, "ions_part_pm_per_V": 3.59, "clamped_permittivity_along_the_field": 13.8, "vibrations_that_give_most": [{"frequency_cm-1": 47, "part_pm_per_V": 3.94, "kinetic_energy": "45% on Sr, 41% on Zn and 11% on Sn"}]}, "r_pm_per_V": {"r23": 3.4, "r33": 2.31, "r13": 2.07, "r42": 1.04, "r51": 0.01}, "electrons_parts_pm_per_V": {"r23": -0.18, "r33": 0.05, "r13": 0.14, "r42": -0.2, "r51": 0.15}, "ions_parts_pm_per_V": {"r23": 3.59, "r33": 2.26, "r13": 1.94, "r42": 1.24, "r51": -0.15}, "refractive_indices_for_light_polarised": {"along a": 2.007, "along b": 1.989, "along c": 1.904}}, "structure": {"cell": {"a": 3.305, "b": 14.142, "c": 10.568}, "sites": [["Sr", "4a", 0, 0.1007, 0], ["Sr", "4a", 0, 0.1309, 0.3769], ["Zn", "4a", 0, 0.4608, 0.2296], ["Sn", "4a", 0, 0.2143, 0.6637], ["O", "4a", 0, 0.067, 0.6385], ["O", "4a", 0, 0.28, 0.033], ["O", "4a", 0, 0.3055, 0.2901], ["O", "4a", 0, 0.357, 0.6814], ["O", "4a", 0, 0.4971, 0.8982]], "relaxed_in": "r²SCAN", "starting_structure": "a calculated one from the Alexandria database"}, "ground_state": {"method": "r²SCAN", "program": "dft", "energy_above_hull_meV_per_atom": 67, "magnetic_order": "none"}, "notes_on_the_results": {"notes": ["The electrons' response keeps r²SCAN's own gap, which is about 2.4 eV on its k-mesh, though a mesh can miss the band edges. The cell is clamped, as above its acoustic resonances, so the part that a piezoelectric strain adds is left out.", "An assumed error of 0.06 eV/Å² in the force constants could change the largest r by about 0.47 pm/V.", "The product n³r is largest for about the same light and field as r.", "The ratio of n³r to the clamped permittivity along the field is largest for about the same light and field as r."]}, "run_times": {"this_property": ["r²SCAN DFPT Raman tensors and χ⁽²⁾ with their ground state (18 atoms, 147 k-points, 300-point k-mesh for the density and further k-points of its own for the field's response): 5.6 min on 16 vCPUs (Intel Xeon).", "r²SCAN DFPT Γ-point phonons, permittivity and Born charges with their ground state (18 atoms, 80 k-points, further k-points of its own for the field's response): 64 s on 16 vCPUs (AMD EPYC).", "Together these used 1.8 vCPU-hours."]}}